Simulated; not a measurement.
{"formula": "RaLa2MnS5", "space_group": "I4/mcm", "property": "refractive index and optical absorption", "method": {"name": "r²SCAN+rVV10 by independent particles, moved to HSE06's gap, without excitons, local fields, phonons or spin–orbit coupling", "program": "dft", "known_error": "We have no test on magnets, and in our tests on 54 other crystals with direct gaps over 1.2 eV, it missed the refractive index measured below the gap by 3% on average."}, "notes": ["In a magnet one shift for all transitions is crude, and those within an ion's own shell, which colour many such crystals, are missing. r²SCAN+rVV10 misplaces the f levels of La, so the transitions from or to them are unreliable.", "The onsets share the error of HSE06's gap. In our tests on eight chalcogenides of divalent manganese, HSE06 missed the measured gap by 0.3 eV on average, and was about 1 eV too narrow in the one oxide.", "The remaining notes are on the crystal's structure and ground state.", "Nearly all the compounds of Ra from which the hull is built are copies of like elements' compounds, so a missing competing phase is likelier than usual.", "Without a U, the gap in r²SCAN+rVV10 of a compound with moments on an open d shell can be several times too narrow.", "r²SCAN+rVV10 can choose the wrong magnetic order, or give one to a crystal that really has none."], "values": {"refractive_index_at_long_wavelengths": 2.53, "electronic_permittivity": 6.38, "refractive_index_at_589_nm": 2.72, "refractive_index_at_589_nm_by_polarisation": {"across c": 2.71, "along c": 2.75}, "birefringence_at_long_wavelengths": 0.016, "birefringence_at_589_nm": 0.035, "abbe_number": null, "onset_of_direct_absorption_at_1_per_μm_eV": 2.51, "onset_above_band_gap_eV": 0.27, "onset_of_direct_absorption_at_10_per_μm_eV": 3.21, "direct_absorption_at_589_nm_per_μm": 0, "efficiency_of_an_ideal_solar_cell_0.5_μm_thick_by_direct_absorption_percent": 11.3}, "structure": {"cell": {"a": 8.026, "c": 13.847}, "sites": [["Ra", "4a", 0, 0, 0.25], ["La", "8h", 0.1625, 0.6625, 0], ["Mn", "4b", 0, 0.5, 0.25], ["S", "4c", 0, 0, 0], ["S", "16l", 0.15, 0.65, 0.3658]], "relaxed_in": "r²SCAN+rVV10", "starting_structure": "a guess, made by putting other elements into another crystal's structure, with its cell estimated from like compounds, by learned potentials and a fit to DFT's volumes"}, "ground_state": {"method": "r²SCAN+rVV10", "program": "dft", "energy_above_hull_meV_per_atom": 0, "magnetic_order": "antiferromagnetic"}, "notes_on_the_results": {"notes": ["Every transition is moved up by 0.54 eV, which makes the least direct gap 2.37 eV, as in HSE06. The band gap in HSE06 is 2.24 eV, and without phonons nothing is absorbed between the two.", "The transition across r²SCAN+rVV10's least direct gap, at Γ, is weak: its Kane energy 2|p|²/m is 0.01 eV, as a mean over polarisations (0.02 across c and 0.00 along c). That is summed over the 2 transitions within about 0.03 eV of the lowest. The first transition at that point whose mean Kane energy is 1 eV or more lies 1.48 eV higher.", "Some polarisation reaches 1 per μm at 2.48 eV, and at 2.60 eV all of them do, a spread of 0.11 eV. By axis, it is first reached at 2.48 eV across c and 2.60 eV along c.", "Up to 9 eV, the mean ε₂, smoothed by 0.1 eV, has a peak of 8.3 at 6.1 eV.", "The mean index rises by 0.2271 from 656 to 486 nm, for an Abbe number of 7.6, which doesn't count, since the crystal absorbs at or near those wavelengths.", "Sunlight (AM1.5G) offers 9.9 mA/cm² above the band gap of 2.24 eV, of which a film 500 nm thick on a mirror, with no reflection at its front, absorbs 6.3 by direct transitions. With only the radiative loss of a perfect absorber with that gap, a film's efficiency would be 11.3%."]}, "run_times": {"this_property": ["HSE06 single point with band energies (18 atoms, 16 k-points, bands at 3 k-points, spin-polarised): 63 s on 32 vCPUs (Intel Xeon).", "r²SCAN+rVV10 single point with independent-particle optics, 2 runs (18 atoms, 5×5×5 k-mesh, spin-polarised): 1.9 min (1 k-point for the optics, 100 empty bands) and 17 min (150 empty bands, k·p interpolation between the k-points) on 16 vCPUs (Intel Xeon).", "Together these used 5.5 vCPU-hours."]}}